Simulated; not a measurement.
{"formula": "V2AuSn", "space_group": "I4/mmm", "property": "Bader charges", "method": {"name": "r²SCAN, with Bader's analysis of the density", "program": "our DFT code", "known_error": "In our tests on over 100 crystals, our DFT code's and VASP's mean charges of an element differed by 0.01 e in the median, and by about 0.3 e at most, in perchlorates, where our DFT code's match a calculation with all the electrons."}, "notes": ["A Bader charge is not an oxidation state: in a salt it's usually smaller, and in an alloy it also counts how the atoms share the space.", "Our own script averages the atoms' charges, and gives any maximum of the density on a bond between two like atoms of a non-metal or metalloid to those atoms.", "Electrons between the atoms, as in an electride, count as an atom's unless the density has a maximum there.", "The values leave out spin–orbit coupling.", "The remaining notes are on the crystal's structure and ground state.", "r²SCAN can give a metal moments that are too large, or that the real one lacks, and can choose the wrong order.", "r²SCAN's large moments on V made several metals' volumes over 5% too large in our tests."], "structure": {"cell": {"a": 4.013, "c": 8.379}, "sites": [["V", "4d", 0, 0.5, 0.25], ["Au", "2a", 0, 0, 0], ["Sn", "2b", 0, 0, 0.5]], "relaxed_in": "r²SCAN", "starting_structure": "a calculated one from the Alexandria database"}, "values": {"mean_charges_e": {"V": 0.83, "Au": -1.43, "Sn": -0.23}, "mean_basin_volumes_Å3": {"V": 12.3, "Au": 22.7, "Sn": 20.2}}, "ground_state": {"method": "r²SCAN", "program": "our DFT code", "energy_above_hull_meV_per_atom": 0, "magnetic_order": "antiferromagnetic"}, "run_times": {"this_property": ["Our DFT code, r²SCAN single point with Bader charges (4 atoms, 3,200 k-points, spin-polarised): 85 s on 4 vCPUs (Intel Xeon)."]}}